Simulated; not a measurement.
{"material": "amorphous Fe₈₀P₁₁Co₉", "nominal_atomic_percent": {"Co": 9.0, "Fe": 80.0, "P": 11.0}, "how_its_cells_were_made": "The learned potential PET-OMat-S 1.0 cooled 4 melts of about 100 atoms (starting temperature 1600 to 1700 K) at 18 K/ps, with its pressure corrected to DFT's, to 45% of their starting temperature, and then to 300 K in a few ps. VASP, in r²SCAN at one k-point, with collinear spin from a ferromagnetic start, then relaxed each glass's atoms and volume at 0 K. So fast a quench leaves more disorder than a real glass has, and the composition may really crystallise or unmix.", "cell": "Number 1 of 4. One cell's values scatter about the glass's.", "atoms_in_the_cell": {"Co": 9, "Fe": 80, "P": 11}, "structure": {"method": "A learned potential's quench, relaxed in r²SCAN by VASP.", "cubic_cell_side_angstrom": 10.603, "positions_angstrom": {"Co": [[3.87, 3.82, 10.21], [3.93, 5.46, 1.69], [8.61, 1.58, 0.61], [9.16, 0.14, 9.02], [2.19, 7.74, 9.3], [2.22, 9.81, 2.53], [3.27, 3.08, 5.23], [10.26, 4.8, 5.88], [7.91, 3.32, 6.91]], "Fe": [[7.53, 3.91, 0.72], [4.4, 1.15, 9.86], [5.86, 4.5, 7.87], [6.46, 7.05, 8.29], [4.09, 7.86, 2.74], [4.45, 7.45, 10.58], [10.12, 10.54, 2.63], [7.15, 9.54, 7.88], [2.05, 9.29, 7.01], [8.48, 3.91, 4.6], [6.56, 4.03, 3.0], [1.89, 0.21, 0.39], [6.89, 0.67, 9.55], [0.13, 4.28, 3.13], [3.92, 5.84, 8.4], [0.75, 2.33, 4.52], [9.9, 4.03, 0.43], [8.35, 0.94, 7.04], [0.17, 6.16, 9.8], [0.31, 0.8, 7.09], [6.24, 6.41, 1.95], [0.8, 10.2, 4.89], [7.72, 5.49, 6.43], [4.05, 9.84, 1.04], [4.75, 2.62, 3.38], [1.74, 4.07, 9.11], [4.44, 5.4, 4.03], [0.18, 1.97, 9.47], [4.54, 10.58, 7.6], [3.96, 2.78, 7.71], [6.15, 8.37, 4.03], [2.32, 1.1, 8.51], [8.86, 2.54, 2.64], [9.67, 9.35, 6.79], [6.13, 8.94, 1.67], [2.13, 7.59, 1.18], [9.52, 6.49, 7.37], [1.97, 6.26, 3.22], [0.62, 7.5, 5.65], [8.41, 2.6, 9.1], [5.1, 0.03, 3.25], [4.88, 1.32, 5.45], [0.3, 8.25, 3.08], [10.48, 8.49, 0.58], [5.86, 3.79, 5.47], [1.55, 5.84, 7.46], [5.54, 9.42, 9.76], [2.76, 1.11, 3.77], [6.33, 1.35, 1.44], [8.14, 9.58, 0.47], [6.16, 1.8, 7.44], [3.85, 9.69, 5.15], [8.56, 6.42, 0.35], [3.58, 1.6, 1.58], [9.01, 9.04, 4.44], [1.45, 3.14, 6.96], [6.12, 2.96, 9.68], [5.49, 6.38, 6.18], [2.53, 3.66, 3.06], [3.22, 7.04, 5.73], [7.67, 10.51, 2.89], [6.95, 1.87, 4.25], [7.79, 7.84, 6.14], [0.74, 2.05, 1.84], [5.8, 5.41, 10.27], [6.96, 10.33, 5.43], [9.54, 6.4, 4.32], [10.12, 4.15, 8.24], [1.6, 4.55, 1.06], [8.08, 5.11, 9.02], [0.69, 9.82, 9.08], [9.24, 0.92, 4.76], [8.86, 8.1, 9.08], [8.46, 7.87, 2.38], [4.16, 8.13, 7.87], [10.56, 6.29, 1.74], [8.55, 5.2, 2.45], [7.02, 6.1, 4.23], [2.57, 0.99, 6.17], [1.79, 4.93, 5.12]], "P": [[3.78, 4.85, 6.42], [0.45, 7.86, 8.02], [3.19, 9.66, 9.43], [9.86, 2.61, 6.29], [2.22, 8.39, 4.26], [5.61, 8.67, 6.29], [10.24, 0.16, 0.37], [2.21, 2.44, 10.56], [2.76, 5.85, 10.28], [5.24, 3.47, 1.22], [6.78, 7.66, 10.5]]}}, "density": {"method": "The volume that VASP's r²SCAN gave after the learned potential's quench.", "known_error": "Against 31 measured amorphous metals it was 3% high on average, and its root-mean-square error in a change was 9%.", "g_per_cm3": 7.44}}